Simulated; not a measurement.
{"formula": "Ag2CoF4", "space_group": "Pbca", "property": "relaxed structure and formation energy", "method": {"name": "r²SCAN+U (U = 2.3 eV on Co)", "program": "dft", "known_error": "On oxides and halides with a U in our tests, it missed measured formation enthalpies by 0.03 eV per atom and volumes by 1% on average. Its competing phases and elements may have used any of our builds. Put on one zero, their energies agreed within 0.13 meV per atom in nine of ten, but about one magnetic run in fifty ended in another state."}, "notes": ["A learned potential took the relaxation's first steps, and DFT finished it. No distortion of lower symmetry was looked for, except any that an order of spins or orbitals brings, so the crystal may be unstable against one.", "The hull is built from a list of measured and predicted phases of these elements, in the same method. Most of those were relaxed by a learned potential and then loosely by DFT, which in a few left the potential's cell as it was.", "The energies of the metals with a U, and of O₂, F₂ and Cl₂, each have a shift that is fitted to measured formation enthalpies.", "In our tests on fluorides of Cr and Co, the method favoured the metal's higher valence by about 0.2 eV per metal atom, which bears on the energy above the hull.", "A label such as F1 counts that element's sites, in the structure's order.", "The formation energy is relative to fcc Ag, Co's fitted energy and F₂'s fitted energy.", "Our list of phases has no other structure of this formula, so none was compared.", "In our tests on five chlorides and bromides, the gap in r²SCAN with a U was up to 1.5 eV too narrow. We have tested no fluoride, whose gap may be several eV too narrow.", "r²SCAN+U can choose the wrong magnetic order, or give one to a crystal that really has none."], "caution": "Some of these results are doubtful; see the notes after them.", "structure": {"cell": {"a": 5.519, "b": 12.701, "c": 5.443}, "sites": [["Ag", "8c", 0.0253, 0.1607, 0.4951], ["Co", "4a", 0, 0, 0], ["F", "8c", 0.0122, 0.6598, 0.5378], ["F", "8c", 0.1805, 0.5153, 0.1787]], "relaxed_in": "r²SCAN+U (U = 2.3 eV on Co)", "before_relaxation": {"source": "a calculated one from the Alexandria database", "space_group": "Pbca", "cell": {"a": 5.585, "b": 12.837, "c": 5.644}, "sites": [["Ag", "8c", 0.0329, 0.1633, 0.4896], ["Co", "4a", 0, 0, 0], ["F", "8c", 0.021, 0.6563, 0.5748], ["F", "8c", 0.1935, 0.5279, 0.194]]}}, "values": {"formation_energy_eV_per_atom": -1.658, "energy_above_hull_meV_per_atom": 25, "band_gap_eV": 1.29, "gap_is_direct": true, "least_direct_gap_eV": 1.29, "density_g_per_cm3": 6.1, "volume_Å3_per_atom": 13.63, "magnetic_order": "antiferromagnetic", "kind_of_order_is_decided_in_this_method": true, "net_moment_μB_per_formula_unit": 0.0, "dimensions_of_bonding": 3, "is_polar": false, "nearest_neighbours_Å": {"Co–F": 2.02, "Ag–F": 2.3}, "neighbours": {"Ag": "8 F (5 at 2.30 to 2.59 and 3 at 2.91 to 3.00 Å) [1 more F at 3.43 Å]", "Co": "6 F (4 at 2.02 and 2 at 2.04 Å) [CoF₆ octahedron]", "F1": "1 Co at 2.04 Å and 5 Ag (3 at 2.30 to 2.56 and 2 at 2.91 to 2.98 Å)", "F2": "2 Co at 2.02 Å (147° apart) and 2 Ag at 2.37 and 2.59 Å"}, "shortest_distances_of_other_pairs_Å": {"Ag–Co": 3.32, "Ag–Ag": 3.54, "Co–Co": 3.88}, "lowest_mixture_of_other_formulas": [{"formula": "AgCoF3", "space_group": "C2/c", "share_of_atoms": 0.714, "formation_energy_eV_per_atom": -1.889, "structure_is_from": "our own calculations"}, {"formula": "AgF", "space_group": "P6_3/mmc", "share_of_atoms": 0.286, "formation_energy_eV_per_atom": -1.169, "structure_is_from": "our own calculations"}], "energy_above_that_mixture_meV_per_atom": 25}, "notes_on_the_results": {"notes": ["Through its 8 F, Ag shares faces with 2 Ag and 2 Co, edges with 7 Ag and 2 Co, and corners with 6 Ag and 1 Co. Through its 6 F, Co shares faces with 4 Ag, edges with 4 Ag, and corners with 2 Ag and 4 Co (Co–F–Co 147°).", "The AgF in the mixture lies 20 meV per atom below a measured form, which is in space group Fm-3m (COD 9008598).", "Occupations of the d shells' natural orbitals, out of 1 for each spin, with U = 2.3 eV on Co: Co, majority 1.00 × 3, 0.99 × 2 and minority 1.00 × 2, 0.09 × 2, 0.03.", "The electrons with a U may settle in several states, and this is the lowest that a search found in this cell.", "The band gap is direct, at Γ."]}, "run_times": {"relaxation_and_ground_state": ["The learned potential PET-OMat, first guess at the structure, which DFT may not use (28 atoms): 7 s on 4 vCPUs (Intel Xeon).", "r²SCAN+U single point, 10 runs (28 atoms): from 29 s (24 k-points, light settings) to 2.2 min (36 k-points, spin-polarised) on 4 vCPUs (Intel Xeon), summing to 10 min.", "r²SCAN+U single point, 15 runs (spin-polarised): from 7 s (28 atoms, 24 k-points, light settings) to 68 s (56 atoms, 16 k-points, light settings) on 16 vCPUs, summing to 8.9 min.", "r²SCAN+U search for the lowest filling of the orbitals, 2 runs (28 atoms, 8 k-points, spin-polarised, light settings): 1.7 to 54 min each on 4 vCPUs (Intel Xeon).", "r²SCAN+U relaxation (28 atoms, 24 k-points, spin-polarised, 8 steps): 25 s on 16 vCPUs (AMD EPYC).", "r²SCAN+U single point with band energies, 2 runs (28 atoms, 100 k-points, spin-polarised): 16 s (bands at 5 k-points) and 23 s (bands at 46 k-points) on 16 vCPUs (AMD EPYC).", "Together these used 7.1 vCPU-hours."]}}